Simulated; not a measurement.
{"film": "amorphous In–Ga–Zn oxide (In:Ga:Zn = 2:1:2)", "defect": "an oxygen vacancy", "method": "Plane-wave PAW DFT in VASP 6.6.1, with the potentials In_d, Ga_d_GW, Zn, O and H, at 450 eV, in a periodic amorphous cell of about 72 metal atoms, made self-consistent at the one k-point (¼, ¼, ¼). Each run begins with a rough one in PBEsol, which in a charged cell gives a BRMIX warning, as it starts from neutral atoms. Every run is a single point at a structure that r²SCAN relaxed in our DFT code, in a cell that a learned potential had quenched. A defect's structure is a minimum from a search about one site. It needn't be the lowest there, nor its charge the stable one. The cell has one defect for about 100 O, and a uniform background cancels any charge. Its O are matched to the perfect film's by the least movement, which also names any vacant site, and a distance from the defect is from the nearest of that site and its H. r²SCAN and LAK are meta-GGAs, and HSE06 is a screened hybrid. A shift is a core electron's binding energy, as XPS sees it, less its element's mean in the perfect cell. An initial-state shift has no hole, and is that of the depth of r²SCAN's 1s level, for the metals too. A shift with the hole comes from the cost in total energy of taking an electron from one atom's O 1s, In 3d, Ga 2p or Zn 2p shell and out of the cell, while the valence electrons relax, without spin, and the atoms and the other core electrons are held. That cost less the 1s level's depth is set against its mean over eight O, or two atoms of that metal, drawn at random from the perfect cell, and the difference is added to the initial-state shift. A defect's cell is aligned with the perfect one on the levels of the half of the atoms that lie furthest from the defect. The atoms described are any hydroxyl's O, the nearest metal to any H on metal and, where electrons are trapped, the nearby metal or pair of metals whose spheres gain most s electrons in r²SCAN. Beside an H, those must also match the metals that hold the electrons in our DFT code. If that leaves no O or no metal, the most changed one is added, which is that within 4 Å whose 1s level the defect moves most, up or down. In, Ga and Zn count as bonded to O within 2.65, 2.35 and 2.5 Å, and to H within 2.45, 2.2 and 2.25, and H to O within 1.3.", "film's_making": "The film is modelled by 7 cubic, periodic and stoichiometric cells of 161 atoms, with no surface and no hydrogen of their own. A learned potential cooled each from a melt, at 10 K/ps from 1,900 to 700 K, at no pressure. 1 more of this film's cells was dropped for beginning to crystallise. r²SCAN relaxed the cells to zero pressure, though a cube keeps a shear stress of about 1 GPa, and aged them: it put a vacancy (neutral, and +2) or a proton at each O, or a hydride beside each metal atom, relaxed, undid that and relaxed again, and kept any form that was over 0.04 eV lower with no O–O or metal–metal bond. A wider search can still find lower ones. A sputtered or ALD film isn't made so, and its structure may differ.", "known_errors": "An initial-state shift can have the wrong sign beside a defect: in our first 450 or so defects, r²SCAN's hole added 0.4 to 1.0 eV at a hydroxyl, and took 0.3 to 1.0 eV from a metal with trapped electrons, 0.2 ± 0.1 from a hydride's metal and 0.1 ± 0.2 from an O beside a vacancy. Beside a charged defect that was alone, with no free carriers, the shifts would be roughly 0.2 eV higher for each positive charge and lower for each negative one, which can be 100% of them, and that isn't added. The few drawn atoms leave the zero of the shifts with a hole unsure by about 0.04 eV, or 8% of a shift of 0.5 eV. In five defects' cells, a cutoff of 600 eV or four k-points moved r²SCAN's shifts by at most 0.01 eV, or 2% of their mean size. Between gases, such shifts were within about 5% of those of PySCF with all electrons, though each metal had only two or three gases. No larger cell was tried, and no second code has repeated a film.", "lab_check": "Against hydroxyls' measured O 1s shifts in eight crystalline hydroxides and oxyhydroxides, r²SCAN's were 14% (0.16 eV) off on average, mostly too small, which passes our bar of 25%. LAK's and HSE06's were 12% off. In amorphous InGaZnO₄, ZnGa₂O₄ and ZnAl₂O₄, seven separations of O 1s from a metal's line, less the same in that metal's own oxide, were 92% (0.23 eV) off in r²SCAN, which misses that bar, though the sources themselves scatter by 0.1 to 0.3 eV. The shifts of metal–metal bonds in GaSe and InSe had the right sign and were 33% too small, but are too few for a test. No shift at a vacancy or a hydride was checked.", "series": "XPS shifts: oxygen vacancies in amorphous In–Ga–Zn oxide (In:Ga:Zn = 2:1:2)", "cell": {"name": "cell 2, site 97, from a later search", "atoms_with_no_defect": "In28 Ga14 Zn28 O91", "side_Å": 12.71, "film's_density_g/cm³": 6.03}, "charge": "+2", "metals_about_the_vacant_site_in_the_perfect_film": "In2Zn", "atoms_within_4_Å_of_the_defect_or_described_below,_by_their_numbers_in_this_cell,_xyz_in_Å": "the vacant site: 0.00 0.00 0.00; In 1: 0.06 1.20 -1.19; O 80: 0.31 -0.70 -1.74; In 6: 1.09 -2.10 -0.20; O 97: 1.31 2.01 0.41; O 83: 2.12 -0.83 1.13; O 96: -2.02 1.56 -0.77; O 81: -2.39 -0.98 0.98; Zn 53: -2.42 0.95 1.05; Ga 32: 2.69 0.95 1.13; O 110: -0.52 -2.99 1.28; O 70: -1.30 1.83 2.47; Zn 51: 0.22 2.92 1.88; Ga 39: -1.76 -1.98 2.36; O 134: -0.09 3.13 -1.75; Zn 62: 2.06 -0.52 -2.93; O 133: 0.04 -3.40 -1.52; O 94: 2.81 -1.86 -1.60; O 73: 1.67 0.96 3.20; Zn 58: -0.14 0.74 3.72; O 152: 2.44 1.39 -2.68; O 130: -0.73 -1.20 3.69", "atoms": [{"line": "O 1s of atom 97", "is": "the most changed O within 4 Å", "neighbours_(and_how_many_O_each_metal_has)": "Ga at 1.88 Å (5 O), Zn at 2.04 Å (4 O), In at 2.18 Å (4 O), In at 2.25 Å (6 O)", "from_the_defect_Å": 2.43, "in_the_perfect_film": "Ga at 1.80 Å (5 O), Zn at 1.94 Å (4 O), In at 2.08 Å (6 O)", "moved_from_there_Å": 0.67, "initial-state_shift_in_r²SCAN_eV": 0.7, "of_which_the_change_from_the_perfect_film_eV": 1.2, "shift_with_the_hole_eV": {"r²SCAN": 0.72, "LAK": 0.75, "HSE06": 0.76}}, {"line": "In 3d of atom 1", "is": "the most changed metal within 4 Å", "neighbours": "O at 1.99, 2.02, 2.15 and 2.18 Å; nearest metal Zn at 3.09 Å", "from_the_defect_Å": 1.69, "in_the_perfect_film": "O at 2.02, 2.05, 2.08 and 2.17 Å; nearest metal Zn at 3.09 Å", "moved_from_there_Å": 0.63, "initial-state_shift_in_r²SCAN_eV": 0.49, "of_which_the_change_from_the_perfect_film_eV": 0.55, "shift_with_the_hole_eV": {"r²SCAN": 0.45, "LAK": 0.43, "HSE06": 0.49}}], "other_atoms_within_4_Å": {"columns": "the atom (and its neighbours), its distance from the defect in Å, its initial-state shift in r²SCAN, and the change in that from the perfect film, in eV", "rows": ["O 80 (In3Zn, was In2Zn2) 1.90 0.29 -0.06", "In 6 (6 O) 2.37 0.14 0.41", "O 83 (InGaZn) 2.54 -0.08 0.25", "O 96 (InZn3) 2.66 0.36 0.44", "O 81 (GaZn2) 2.76 0.04 0.44", "Zn 53 (4 O, was 5 O) 2.80 -0.10 0.51", "Ga 32 (5 O) 3.07 0.26 0.31", "O 110 (In3Ga) 3.29 0.41 0.28", "O 70 (GaZn3) 3.34 0.61 0.55", "Zn 51 (4 O) 3.48 0.16 0.49", "Ga 39 (4 O, was 5 O) 3.55 0.21 0.11", "O 134 (In2Zn2) 3.59 -0.13 0.14", "Zn 62 (4 O, was 5 O) 3.62 0.38 0.07", "O 133 (In3) 3.72 -0.10 0.27", "O 94 (InGaZn2) 3.73 0.54 0.30", "O 73 (InGaZn2) 3.73 -0.15 -0.21", "Zn 58 (4 O) 3.80 0.11 0.00", "O 152 (Ga2Zn) 3.88 0.40 0.23", "O 130 (In2GaZn) 3.95 0.38 -0.05"]}, "initial-state_shifts_in_r²SCAN_of_the_cell's_90_O": {"mean_change_from_the_perfect_film_of_the_13_within_4_Å_eV": 0.29, "greatest_eV": {"here": 0.8, "at_the_same_sites_in_the_perfect_film": 0.9}, "number_over_+0.8_eV": {"here": 0, "at_the_same_sites_in_the_perfect_film": 1}}, "rough_addition_to_the_shifts_beside_the_defect_if_it_were_alone,_with_no_background_or_free_carriers,_as_a_point_charge_in_the_film's_calculated_static_permittivity_eV": 0.4, "mean_seconds_for_one_hole_on_16_vCPUs,_with_the_last_two_starting_from_r²SCAN's_orbitals": {"the start in PBEsol": 264, "r²SCAN": 426, "LAK": 427, "HSE06": 2516}, "run_times": ["r²SCAN ground state, with core levels and field gradients, in VASP, 2 runs (160 to 161 atoms): 639 to 662 s each on 16 vCPUs (AMD EPYC, Intel Xeon).", "single points with a core hole in r²SCAN, then LAK, then HSE06, in VASP, 2 runs (160 atoms): 3,140 to 4,130 s each on 16 vCPUs (AMD EPYC, Intel Xeon).", "LAK ground state, with core levels and field gradients, in VASP (160 atoms): 633 s on 16 vCPUs (AMD EPYC).", "HSE06 ground state, with core levels and field gradients, in VASP (160 atoms): 3,705 s on 16 vCPUs (AMD EPYC)."]}